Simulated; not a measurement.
{"material": "Rh(111) on CaMoO₄(001) (scheelite structure)", "family": "metal films on oxides and halides", "design": {"metal": "Rh(111)", "substrate": "CaMoO4(001)"}, "interface": "Rh(111) on CaMoO₄(001) (scheelite structure)", "metal_structure": "fcc", "model": "A clean film on a clean face, at 0 K. It is strained to a common cell with at least six of its atoms to a layer, and never to a smaller one or a multiple of that, even where the two lattices match, so it usually meets the face at many different sites. The work of adhesion is the work to part them, or twice the metal's surface energy if that is less. The contact angle follows from it by the Young–Dupré equation.", "method": "r²SCAN+rVV10 with PAW at 450 eV, in the DFT code. The learned potential PET-MAD searched for the face's reconstruction and the film's placing, and DFT relaxed the lowest that it found, with the ceramic's lower half held and the film's outer layers rigid. There is no dipole correction. Each material's crystal and surface energy, and an insulator's band edges, were calculated once beforehand, and aren't among this design's timed runs.", "check_against_measurements": {"summary": "The work of adhesion was compared with published wetting, mostly read at second hand (Harding 1970, Ogino 1973, Li 1992, Gladkikh 2015, and others). Nearly all is of liquid drops, whose works were divided by 0.78, the median ratio of the liquids' measured tensions to the calculated surface energies. On 46 pairs, changes were 0.73 J/m² off, against 0.84 for predicting none, but changes of substrate alone were no better than predicting none, and Fe, Co and Ni on silica came out about 1 J/m² too low. So the least change is supported only for a change of metal. A single contact angle, fitted to all pairs, does better, at 0.60. Pairs that reacted in the laboratory were left out, though some are allowed here, such as Ti on MgO. The angle was not scored, and the height and the barrier are unchecked. Three pairs that were found later, on Y₂O₃ and BaTiO₃, were missed by 0.4 to 0.6 J/m², and leave those figures nearly as they are. Only 16 of the listed crystals were compared, so the rest are unchecked, as are films of Sb, Bi and compounds.", "properties": {"work of adhesion": {"bar": "missed, with an error in a change of 0.73 J/m² where at most 0.45 was allowed, and 73% of signs right where 80% were needed", "least_change_taken_as_resolved": "0.8 J/m²"}}, "failed": {"a work of adhesion's change between two substrates": "an error in a change of 0.68 J/m², against a bar of 0.45 and 0.60 for predicting no change"}}, "warnings": ["There is no Hubbard U, and no spin unless the metal is a magnet, so electrons that pass to the oxide's cations are poorly described."], "work_of_adhesion_J_per_m2": 1.0, "work_to_part_J_per_m2": 1.0, "work_to_part_before_sides_relax_J_per_m2": 1.42, "work_to_part_by_PET_MAD_J_per_m2": 0.61, "given_back_as_sides_relax_J_per_m2": {"film": 0.11, "ceramic": 0.31}, "contact_angle_degrees": 129, "metal_surface_energy_J_per_m2": 2.67, "ceramic_surface_energy_mean_of_both_faces_J_per_m2": 0.72, "first_layer_above_highest_ceramic_atom_angstrom": 1.98, "first_layer_to_nearest_ceramic_atom": {"Rh–O": {"least_angstrom": 2.05, "mean_angstrom": 2.59, "film_atoms": 13, "film_atoms_near_the_least": 6, "near_means_within_angstrom": 0.35}, "Rh–Ca": {"least_angstrom": 3.29, "mean_angstrom": 3.64, "film_atoms": 13, "film_atoms_near_the_least": 8, "near_means_within_angstrom": 0.35}, "Rh–Mo": {"least_angstrom": 2.69, "mean_angstrom": 3.55, "film_atoms": 13, "film_atoms_near_the_least": 2, "near_means_within_angstrom": 0.35}}, "in_the_top_angstrom_of_a_cell_of_the_bare_face": "2 O and 1 Mo", "area_angstrom2": 81.2, "film_principal_strains": [0.062, -0.0537], "angle_as_laid_between_film_shortest_in_plane_bond_and_face_shortest_repeat_degrees": 8.1, "k_mesh": [4, 3, 1], "electron_barrier_with_HSE06_edges_eV": 1.04, "ceramic_HSE06_gap_on_its_mesh_eV": 4.86, "barrier_range_over_the_middle_atoms_eV": 0.23, "barrier_definition": "The bulk's HSE06 conduction edge, lined up on the electrostatic potential at the slab's middle atoms, less the slab's r²SCAN+rVV10 Fermi level. The range is the span of those atoms' line-ups. That span is between single sites of a thin, relaxed slab, and isn't the mean's error. In 173 test designs the innermost atoms alone moved the mean by at most about 0.25 eV.", "bulk_HSE06_and_r2SCAN_edges_seconds_on_16_CPUs": 61, "crystals": ["CaMoO₄ is indexed in I41/a, with a = 5.202 Å, c = 11.306 Å, as DFT relaxed it. It started from the Crystallography Open Database's entry 1570754, which PET-MAD relaxed first."], "structure_relaxed_by_PET_MAD": {"cell_angstrom": [[5.202, 5.202, 0.0], [-10.404, 5.202, 0.0], [0.0, 0.0, 29.986]], "elements": ["O", "O", "O", "O", "O", "O", "Ca", "Ca", "Ca", "Mo", "Mo", "Mo", "O", "O", "O", "O", "O", "O", "O", "O", "O", "O", "O", "O", "Ca", "Ca", "Ca", "Mo", "Mo", "Mo", "O", "O", "O", "O", "O", "O", "O", "O", "O", "O", "O", "O", "Ca", "Ca", "Ca", "Mo", "Mo", "Mo", "O", "O", "O", "O", "O", "O", "O", "O", "O", "O", "O", "O", "Ca", "Ca", "Ca", "Mo", "Mo", "Mo", "O", "O", "O", "O", "O", "O", "Rh", "Rh", "Rh", "Rh", "Rh", "Rh", "Rh", "Rh", "Rh", "Rh", "Rh", "Rh", "Rh", "Rh", "Rh", "Rh", "Rh", "Rh", "Rh", "Rh", "Rh", "Rh", "Rh", "Rh", "Rh", "Rh", "Rh", "Rh", "Rh", "Rh", "Rh", "Rh", "Rh", "Rh", "Rh", "Rh", "Rh", "Rh", "Rh", "Rh", "Rh", "Rh", "Rh", "Rh", "Rh", "Rh", "Rh", "Rh", "Rh", "Rh", "Rh", "Rh"], "positions_angstrom": [[-4.335, 8.962, 5.501], [0.867, 3.76, 5.501], [-4.335, 3.76, 5.501], [-0.864, 6.645, 5.5], [-6.066, 6.645, 5.5], [-0.864, 1.443, 5.5], [-2.6, 5.202, 6.517], [-7.802, 5.202, 6.517], [2.602, 5.202, 6.517], [-5.2, 7.803, 6.484], [0.002, 2.601, 6.484], [-5.2, 2.601, 6.484], [-6.492, 3.489, 7.385], [-6.492, 8.691, 7.385], [-1.29, 3.489, 7.385], [-3.909, 6.914, 7.385], [1.293, 1.712, 7.385], [1.293, 6.914, 7.385], [-3.95, 9.563, 8.304], [1.252, 4.361, 8.304], [-3.95, 4.361, 8.304], [-1.25, 6.042, 8.304], [-6.452, 6.042, 8.304], [-1.25, 0.84, 8.304], [-2.6, 7.803, 9.239], [-7.802, 7.803, 9.239], [-2.6, 2.601, 9.239], [-5.201, 5.202, 9.254], [-5.201, 10.404, 9.254], [0.001, 5.202, 9.254], [-5.996, 3.94, 10.218], [-5.996, 9.142, 10.218], [-0.794, 3.94, 10.218], [-4.408, 6.464, 10.218], [0.794, 1.262, 10.218], [0.794, 6.464, 10.218], [-1.792, 6.497, 11.172], [-6.996, 6.477, 11.164], [-1.81, 1.258, 11.221], [-3.391, 9.147, 11.21], [1.797, 3.926, 11.165], [-3.407, 3.903, 11.17], [-5.18, 7.813, 12.082], [-0.017, 2.588, 12.084], [0.001, 7.797, 12.106], [-2.598, 5.198, 12.07], [-7.771, 5.215, 12.132], [2.572, 5.186, 12.137], [-6.508, 4.384, 13.069], [3.829, 4.375, 13.128], [-1.362, 4.405, 13.066], [-3.835, 5.988, 13.065], [-9.027, 6.026, 13.124], [1.307, 6.01, 13.075], [-3.86, 8.623, 14.202], [1.287, 3.444, 13.972], [-3.931, 3.311, 14.253], [-1.274, 7.072, 14.248], [-6.475, 6.958, 13.967], [-1.344, 1.777, 14.226], [-5.103, 5.259, 14.881], [-5.19, 10.405, 14.938], [-0.104, 5.128, 14.893], [-2.522, 7.941, 15.162], [-7.79, 7.809, 14.832], [-2.684, 2.456, 15.182], [-3.422, 6.542, 15.975], [-8.616, 6.608, 15.868], [1.682, 6.186, 15.895], [-6.898, 4.217, 15.875], [3.448, 3.806, 15.865], [-1.819, 3.872, 15.992], [0.049, 7.815, 18.009], [4.112, 10.654, 18.1], [2.866, 8.24, 17.81], [-1.607, 9.753, 17.912], [-2.81, 7.345, 17.77], [1.182, 10.187, 18.074], [-4.381, 9.384, 18.036], [-0.403, 12.18, 18.027], [-5.928, 11.429, 18.036], [-7.121, 9.03, 17.953], [-3.216, 11.783, 17.952], [-8.765, 11.028, 17.928], [-4.768, 13.826, 18.032], [1.366, 8.68, 20.142], [0.176, 6.287, 20.161], [4.159, 9.07, 20.177], [-0.321, 10.622, 20.136], [-1.538, 8.21, 20.079], [2.531, 11.052, 20.175], [-3.034, 10.275, 20.132], [-4.252, 7.854, 20.162], [-4.636, 12.272, 20.17], [-5.877, 9.861, 20.161], [-1.875, 12.67, 20.132], [-7.453, 11.9, 20.121], [-8.622, 9.499, 20.1], [2.663, 9.534, 22.299], [1.462, 7.132, 22.299], [0.262, 4.732, 22.299], [1.062, 11.534, 22.299], [-0.138, 9.133, 22.299], [-1.339, 6.732, 22.299], [-1.739, 11.134, 22.299], [-2.94, 8.733, 22.299], [-3.34, 13.135, 22.299], [-4.54, 10.734, 22.299], [-5.741, 8.333, 22.299], [-6.141, 12.735, 22.299], [-7.341, 10.334, 22.299], [-0.005, 7.666, 24.486], [3.996, 10.467, 24.486], [2.796, 8.066, 24.486], [-1.606, 9.667, 24.486], [-2.806, 7.266, 24.486], [1.195, 10.067, 24.486], [-4.407, 9.267, 24.486], [-0.405, 12.068, 24.486], [-6.007, 11.268, 24.486], [-7.208, 8.867, 24.486], [-3.206, 11.668, 24.486], [-8.808, 10.867, 24.486], [-4.807, 13.668, 24.486]]}, "structure_relaxed_by_DFT": {"cell_angstrom": [[5.202, 5.202, 0.0], [-10.404, 5.202, 0.0], [0.0, 0.0, 29.986]], "elements": ["O", "O", "O", "O", "O", "O", "Ca", "Ca", "Ca", "Mo", "Mo", "Mo", "O", "O", "O", "O", "O", "O", "O", "O", "O", "O", "O", "O", "Ca", "Ca", "Ca", "Mo", "Mo", "Mo", "O", "O", "O", "O", "O", "O", "O", "O", "O", "O", "O", "O", "Ca", "Ca", "Ca", "Mo", "Mo", "Mo", "O", "O", "O", "O", "O", "O", "O", "O", "O", "O", "O", "O", "Ca", "Ca", "Ca", "Mo", "Mo", "Mo", "O", "O", "O", "O", "O", "O", "Rh", "Rh", "Rh", "Rh", "Rh", "Rh", "Rh", "Rh", "Rh", "Rh", "Rh", "Rh", "Rh", "Rh", "Rh", "Rh", "Rh", "Rh", "Rh", "Rh", "Rh", "Rh", "Rh", "Rh", "Rh", "Rh", "Rh", "Rh", "Rh", "Rh", "Rh", "Rh", "Rh", "Rh", "Rh", "Rh", "Rh", "Rh", "Rh", "Rh", "Rh", "Rh", "Rh", "Rh", "Rh", "Rh", "Rh", "Rh", "Rh", "Rh", "Rh", "Rh"], "positions_angstrom": [[-4.335, 8.962, 5.501], [0.867, 3.76, 5.501], [-4.335, 3.76, 5.501], [-0.864, 6.645, 5.5], [-6.066, 6.645, 5.5], [-0.864, 1.443, 5.5], [-2.6, 5.202, 6.517], [-7.802, 5.202, 6.517], [2.602, 5.202, 6.517], [-5.2, 7.803, 6.484], [0.002, 2.601, 6.484], [-5.2, 2.601, 6.484], [-6.492, 3.489, 7.385], [-6.492, 8.691, 7.385], [-1.29, 3.489, 7.385], [-3.909, 6.914, 7.385], [1.293, 1.712, 7.385], [1.293, 6.914, 7.385], [-3.95, 9.563, 8.304], [1.252, 4.361, 8.304], [-3.95, 4.361, 8.304], [-1.25, 6.042, 8.304], [-6.452, 6.042, 8.304], [-1.25, 0.84, 8.304], [-2.6, 7.803, 9.239], [-7.802, 7.803, 9.239], [-2.6, 2.601, 9.239], [-5.201, 5.202, 9.254], [-5.201, 10.404, 9.254], [0.001, 5.202, 9.254], [-5.996, 3.94, 10.218], [-5.996, 9.142, 10.218], [-0.794, 3.94, 10.218], [-4.408, 6.464, 10.218], [0.794, 1.262, 10.218], [0.794, 6.464, 10.218], [-1.787, 6.487, 11.125], [-6.99, 6.474, 11.115], [-1.806, 1.254, 11.15], [-3.39, 9.148, 11.151], [1.793, 3.927, 11.118], [-3.409, 3.913, 11.128], [-5.164, 7.822, 12.116], [-0.025, 2.581, 12.119], [0.006, 7.8, 12.154], [-2.594, 5.199, 12.046], [-7.772, 5.214, 12.088], [2.582, 5.186, 12.089], [-6.512, 4.395, 13.026], [3.841, 4.384, 13.066], [-1.356, 4.405, 13.028], [-3.831, 5.994, 13.027], [-9.029, 6.019, 13.065], [1.325, 6.006, 13.03], [-3.872, 8.625, 14.136], [1.295, 3.435, 13.936], [-3.927, 3.342, 14.174], [-1.254, 7.053, 14.165], [-6.477, 6.966, 13.925], [-1.31, 1.778, 14.135], [-5.11, 5.258, 14.857], [-5.188, 10.404, 14.912], [-0.074, 5.141, 14.86], [-2.522, 7.917, 15.081], [-7.788, 7.803, 14.812], [-2.658, 2.478, 15.086], [-3.383, 6.5, 15.882], [-8.611, 6.545, 15.778], [1.71, 6.213, 15.805], [-6.875, 4.172, 15.804], [3.455, 3.849, 15.78], [-1.795, 3.884, 15.9], [0.055, 7.805, 17.951], [4.113, 10.643, 17.978], [2.89, 8.245, 17.706], [-1.592, 9.75, 17.815], [-2.852, 7.335, 17.69], [1.159, 10.178, 17.966], [-4.399, 9.394, 17.953], [-0.375, 12.19, 17.947], [-5.919, 11.427, 17.951], [-7.121, 9.014, 17.857], [-3.202, 11.796, 17.852], [-8.77, 11.025, 17.813], [-4.775, 13.814, 17.947], [1.362, 8.678, 20.058], [0.154, 6.276, 20.069], [4.137, 9.064, 20.087], [-0.311, 10.638, 20.055], [-1.53, 8.218, 20.003], [2.535, 11.055, 20.08], [-3.037, 10.269, 20.048], [-4.247, 7.865, 20.078], [-4.63, 12.278, 20.084], [-5.876, 9.871, 20.074], [-1.887, 12.67, 20.042], [-7.47, 11.892, 20.022], [-8.641, 9.49, 20.022], [2.646, 9.535, 22.198], [1.446, 7.134, 22.198], [0.246, 4.733, 22.198], [1.046, 11.535, 22.198], [-0.155, 9.134, 22.198], [-1.355, 6.734, 22.198], [-1.755, 11.135, 22.198], [-2.956, 8.734, 22.198], [-3.356, 13.136, 22.198], [-4.556, 10.735, 22.198], [-5.757, 8.334, 22.198], [-6.157, 12.736, 22.198], [-7.357, 10.335, 22.198], [-0.021, 7.667, 24.385], [3.98, 10.468, 24.385], [2.78, 8.067, 24.385], [-1.622, 9.668, 24.385], [-2.822, 7.267, 24.385], [1.179, 10.068, 24.385], [-4.423, 9.268, 24.385], [-0.422, 12.069, 24.385], [-6.024, 11.269, 24.385], [-7.224, 8.868, 24.385], [-3.223, 11.669, 24.385], [-8.825, 10.868, 24.385], [-4.823, 13.67, 24.385]]}, "run_times": ["search of a film's placings with PET-MAD (124 atoms): 120 s on 16 vCPUs (AMD EPYC).", "r²SCAN+rVV10 relaxation of a slab, 5 runs (52 to 124 atoms): 29 to 690 s each on 16 vCPUs (AMD EPYC).", "r²SCAN+rVV10 levels of a slab (124 atoms): 139 s on 16 vCPUs (Intel Xeon)."]}